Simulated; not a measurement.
{"formula": "BaLaAgTe3", "space_group": "Cmcm", "property": "electric field gradients and quadrupole couplings", "method": {"name": "r²SCAN+rVV10", "program": "dft", "known_error": "In our tests on 74 crystals, 83 quadrupole couplings of various elements lay typically 10% from the measured ones, and within 25% four times in five, though small ones can be far off."}, "notes": ["The gradients are for atoms at rest. Vzz is the tensor's principal value of largest size. A coupling is the size of eQVzz/h, for the isotope's tabulated quadrupole moment Q (Stone, IAEA, INDC(NDS)-0833, 2021). A site's number counts its element's sites in the structure's order.", "Spin–orbit coupling is left out, which can move the gradients at and beside Te. In our tests it moved some heavy elements' by next to nothing, and Bi's in Bi₂Se₃ by over half.", "The remaining notes are on the crystal's structure and ground state.", "r²SCAN+rVV10 puts Cu's and Ag's filled d levels too high, so such a compound's gap is typically 0.6 to 1.1 eV too narrow, and can close.", "With spin–orbit coupling a gap in r²SCAN+rVV10 is usually too narrow, so it needn't be nearer the real one than the gap without."], "caution": "Some of these results are doubtful; see the notes after them.", "values": {"sites": {"Ag": {"Vzz_1e21_V_per_m2": -1.8, "asymmetry": 0.84}, "Ba": {"Vzz_1e21_V_per_m2": -3.6, "asymmetry": 0.07, "isotope": "137Ba", "quadrupole_coupling_size_MHz": 20.6, "highest_NQR_line_MHz": 10.3}, "La": {"Vzz_1e21_V_per_m2": 2.01, "asymmetry": 0.44, "Vzz_axis": "at 55° to its shortest bond (to Te)", "isotope": "139La", "quadrupole_coupling_size_MHz": 10.0, "highest_NQR_line_MHz": 2.1}, "Te1": {"Vzz_1e21_V_per_m2": -15.5, "asymmetry": 0.61}, "Te2": {"Vzz_1e21_V_per_m2": 16.7, "asymmetry": 0.02}}}, "structure": {"cell": {"a": 4.611, "b": 15.068, "c": 11.797}, "sites": [["Ag", "4c", 0, 0.4708, 0.25], ["Ba", "4c", 0, 0.7529, 0.25], ["La", "4a", 0, 0, 0], ["Te", "4c", 0, 0.0816, 0.25], ["Te", "8f", 0, 0.357, 0.0612]], "relaxed_in": "r²SCAN+rVV10", "starting_structure": "a calculated one from the Alexandria database"}, "ground_state": {"method": "r²SCAN+rVV10", "program": "dft", "energy_above_hull_meV_per_atom": 0, "magnetic_order": "none"}, "notes_on_the_results": {"notes": ["Where the asymmetry is near 1, Vzz's sign and axis say little."]}, "run_times": {"this_property": ["r²SCAN+rVV10 single point with electric field gradients (12 atoms, 96 k-points): 32 s on 4 vCPUs (AMD EPYC)."]}}